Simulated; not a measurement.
{"formula": "LiSr3SbO6", "space_group": "R-3c", "property": "relaxed structure and formation energy", "method": {"name": "r²SCAN", "program": "dft", "known_error": "On oxides and halides in our tests, it missed measured formation enthalpies by 0.07 eV per atom and volumes by 1% on average. Its competing phases and elements may have used any of our builds. Put on one zero, their energies agreed within 0.13 meV per atom in nine of ten, but about one magnetic run in fifty ended in another state."}, "notes": ["A learned potential took the relaxation's first steps, and DFT finished it. No distortion of lower symmetry was looked for, except any that an order of spins or orbitals brings, so the crystal may be unstable against one.", "The values with spin–orbit coupling rest on a further run, with no atom moved. All the others leave it out.", "The hull is built from a list of measured and predicted phases of these elements, in the same method. Most of those were relaxed by a learned potential and then loosely by DFT, which in a few left the potential's cell as it was.", "The formation energy is relative to bcc Li, fcc Sr (ferromagnetic in r²SCAN, unlike the real metal; the moments lower that metal by about 8 meV per Sr atom), rhombohedral Sb and O₂ molecules.", "Our list of phases has no other structure of this formula, so none was compared.", "The gap in r²SCAN is typically 20 to 30% too narrow, by our tests."], "structure": {"cell": {"a": 9.785, "c": 11.204}, "sites": [["Li", "6a", 0, 0, 0.25], ["Sr", "18e", 0.3517, 0, 0.25], ["Sb", "6b", 0, 0, 0], ["O", "36f", 0.0236, 0.1757, 0.3953]], "relaxed_in": "r²SCAN", "before_relaxation": {"source": "a calculated one from the Materials Project", "space_group": "R-3c", "cell": {"a": 9.874, "c": 11.314}, "sites": [["Li", "6a", 0, 0, 0.25], ["Sr", "18e", 0.3518, 0, 0.25], ["Sb", "6b", 0, 0, 0], ["O", "36f", 0.0235, 0.1761, 0.3951]]}}, "values": {"formation_energy_eV_per_atom": -2.618, "energy_above_hull_meV_per_atom": 0, "cohesive_energy_eV_per_atom": 5.03, "band_gap_eV": 4.06, "gap_is_direct": false, "least_direct_gap_eV": 4.4, "density_g_per_cm3": 5.23, "volume_Å3_per_atom": 14.08, "magnetic_order": "none", "formation_energy_with_spin_orbit_eV_per_atom": -2.615, "band_gap_with_spin_orbit_eV": 4.06, "least_direct_gap_with_spin_orbit_eV": 4.39, "dimensions_of_bonding": 3, "is_polar": false, "nearest_neighbours_Å": {"Sb–O": 2.0, "Li–O": 2.29, "Sr–O": 2.46}, "neighbours": {"Li": "6 O at 2.29 Å [distorted LiO₆ trigonal prism]", "Sr": "8 O at 2.46 to 2.88 Å", "Sb": "6 O at 2.00 Å [SbO₆ octahedron]", "O": "1 Sb at 2.00 Å, 1 Li at 2.29 Å and 4 Sr at 2.46 to 2.88 Å"}, "shortest_distances_of_other_pairs_Å": {"Li–Sb": 2.8, "Sr–Sb": 3.31, "Li–Sr": 3.44, "Sr–Sr": 3.68}, "lowest_mixture_of_other_formulas": [{"formula": "Sr6Sb2O11", "space_group": "P1", "share_of_atoms": 0.691, "formation_energy_eV_per_atom": -2.655, "structure_is_by_analogy": true}, {"formula": "Li5SbO5", "space_group": "C2/m", "share_of_atoms": 0.2, "formation_energy_eV_per_atom": -2.038, "structure_is_from": "the Materials Project"}, {"formula": "SrO", "space_group": "Fm-3m", "share_of_atoms": 0.109, "formation_energy_eV_per_atom": -2.976, "structure_is_from": "the Materials Project"}], "energy_above_that_mixture_meV_per_atom": -52}, "notes_on_the_results": {"notes": ["Through its 6 O, Li shares faces with 2 Sb, edges with 9 Sr, and corners with 6 Sr. Through its 8 O, Sr shares faces with 4 Sr and 2 Sb, edges with 3 Li and 4 Sr, and corners with 2 Li, 4 Sr and 2 Sb. Through its 6 O, Sb shares faces with 2 Li and 6 Sr, and corners with 6 Sr.", "The relaxed crystal is itself among the listed phases, one from the Materials Project, and the Materials Project or the COD lists a sample in its space group.", "No moments survive from a start with parallel spins.", "The band gap is indirect, from the zone-boundary point k = (0.5, 0.5, 0) to Γ. The least direct gap lies at Γ. Here k is in the reciprocal axes of the conventional cell."]}, "run_times": {"relaxation_and_ground_state": ["r²SCAN single point, 3 runs (22 atoms): from 8 s (3×3×3 k-mesh) to 17 s (128 k-points) on 4 vCPUs (AMD EPYC), summing to 40 s.", "r²SCAN relaxation (22 atoms, 32 k-points, 5 steps): 13 s on 4 vCPUs (AMD EPYC).", "r²SCAN single point with band energies (22 atoms, 32 k-points, bands at 42 k-points): 8 s on 16 vCPUs (AMD EPYC).", "r²SCAN single point with band energies, 2 runs (22 atoms, 32 k-points): 12 s (bands at 24 k-points) and 13 s (bands at 19 k-points) on 4 vCPUs (AMD EPYC).", "r²SCAN+SOC single point with band energies (22 atoms, 3×3×3 k-mesh, bands at 10 k-points): 11 s on 16 vCPUs (AMD EPYC).", "Together these used 10 vCPU-minutes."]}}